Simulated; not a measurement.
{"formula": "BaAu2SnS4", "space_group": "C222_1", "property": "point defect", "of": {"defect": "interstitial H"}, "method": {"name": "r²SCAN+rVV10 supercell at one k-point, searched from several starting structures in PBEsol, corrected for its size, and set against HSE06's band edges", "program": "VASP 6.6.1, with our DFT code for the band edges and the permittivity, and pydefect 0.10.1 for the correction", "known_error": "Hydrogen's levels were 0.07 eV from measured ones on average in eight semiconductors; formation energies were 0.5 eV off for Schottky and Frenkel pairs, nearly all in halides, and a like calculation of neutral oxygen vacancies was 0.8 eV off."}, "notes": ["Charges from +1 to −1 were calculated, in a supercell of 48 atoms whose images lie 11.0 Å apart. There, at one mean-value k-point, away from Γ, VASP relaxed 13 defect structures with PBEsol, and then, with r²SCAN+rVV10, the best at each charge that the defect held. A relaxation stops, often at its first step in the second functional, once it is predicted to gain under 4 meV more in the first or 8 meV in the second, and that gain is counted. One that runs out of steps may have up to 50 meV left. The size correction (after Kumagai and Oba) uses a static permittivity of 9.9 to 13.0 by axis.", "H₂ is taken as no richer than at 1000 K and 1 bar, and all else is at 0 K. Steam and hydrogen's other gaseous compounds are counted only as solids at 0 K, so in a crystal that hydrogen reduces easily the true formation energy is higher.", "Only its likeliest places were calculated, so a lower one may have been missed. Only the nearest neighbours are listed, so longer bonds may be left out."], "caution": "Some of these results are doubtful; see the notes after them.", "values": {"host_band_gap_eV": 1.48, "stable_charges": [1, 0, -1], "transition_levels": [{"charges": "+1/0", "above_valence_band_eV": 0.8, "below_conduction_band_eV": 0.68}, {"charges": "0/-1", "above_valence_band_eV": 1.05, "below_conduction_band_eV": 0.43}], "formation_energy_with_fermi_level_at_valence_band_top_eV": {"+1": 0.95, "0": 1.75, "-1": 2.81}, "formation_energy_with_fermi_level_in_mid_gap_eV": 1.69, "growth_for_these_energies": {"favours_the_defect": "most", "chemical_potentials_from_elements_at_0_K_eV": {"H": -0.71}, "in_equilibrium_with": ["H₂ gas at 1000 K and 1 bar"]}, "unpaired_electrons": {"+1": 0, "0": 1, "-1": 0}, "capture_of_a_carrier": {"charge_before": 0, "captures": "hole", "zero_phonon_line_eV": 0.8, "relaxation_energy_eV": 0.38, "mean_phonon_energy_meV": null, "huang_rhys_factor": null, "classical_barrier_to_nonradiative_capture_eV": null, "emission_peak_if_radiative_eV": 0.42, "emission_width_at_300_K_eV": 0.41}}, "structure": {"cell": {"a": 6.709, "b": 10.991, "c": 10.955}, "sites": [["Ba", "4b", 0, 0.2201, 0.25], ["Au", "8c", 0.003, 0.0932, 0.5971], ["Sn", "4a", 0.499, 0, 0], ["S", "8c", 0.2152, 0.3222, 0.0055], ["S", "8c", 0.2137, 0.4885, 0.3202]], "relaxed_in": "r²SCAN+rVV10", "starting_structure": "a calculated one from the Open Quantum Materials Database"}, "ground_state": {"method": "r²SCAN+rVV10", "program": "our DFT code", "energy_above_hull_meV_per_atom": 0, "magnetic_order": "none"}, "notes_on_the_results": {"notes": ["Aligned by the mean electrostatic potential, HSE06's valence-band top lies 0.28 eV below r²SCAN+rVV10's, and its conduction-band bottom 0.22 eV above r²SCAN+rVV10's, whose gap is 0.98 eV with the supercell's settings. These values leave out spin–orbit coupling, which narrows the ground state's gap by 0.08 eV. Unless it is said below, a deep level stays put while those edges move, so its depth changes by that edge's shift.", "At a charge of +1, it has 1 S at 1.37 Å. At a charge of 0, with one unpaired electron and 54% of the atoms' spin on two Au and one H, it has 2 Au at 1.84 Å. At a charge of −1, it has 2 Au at 1.86 to 1.91 Å.", "At a charge of 0 the defect can capture a hole from the valence-band top, which frees 0.80 eV. The atoms then rearrange, by 10.4 amu^½ Å in mass-weighted distance, and give 0.38 eV to phonons, so the emission peaks at 0.42 eV. Of that relaxation, 0.08 eV is the correction for the cell's size, mostly for the ions' polarisation beyond it. The motion and its forces are only those within the cell. An atom moves by 1.5 Å or more, so that distance is too long if a like site lies nearer. By the forces that set off that motion, the phonons' mean energy is 72 meV, and so the Huang–Rhys factor is 5.3. That makes the band 0.39 eV wide at half its height in the cold, and 0.41 eV at 300 K. The two states' parabolas cross 0.12 eV up, which is the classical barrier to capture without light. Any error in HSE06's gap passes into these energies. One pair of parabolas doesn't describe so long a move, so the phonons' energy, the Huang–Rhys factor and the barrier can't be trusted. In our tests in GaN, this method's emission peaks were 0.15 to 0.9 eV too low.", "The remaining notes are on the crystal's structure and ground state.", "At its size, the gap in r²SCAN+rVV10 is typically 20 to 40% too narrow, by our tests, and can be under half the real one."]}, "run_times": {"this_property": ["Our DFT code, r²SCAN single point, 2 runs (16 atoms): 16 s (32 k-points) and 35 s (108 k-points) on 4 vCPUs (AMD EPYC).", "Our DFT code, r²SCAN single point with band energies (16 atoms, 32 k-points, bands at 54 k-points): 18 s on 16 vCPUs (AMD EPYC).", "Our DFT code, r²SCAN single point with band energies, 2 runs (16 atoms): 30 s (63 k-points, bands at 4 k-points) and 47 s (32 k-points, bands at 8 k-points) on 4 vCPUs.", "Our DFT code, HSE06 single point with band energies (16 atoms, 63 k-points, bands at 1 k-point): 1.9 min on 32 vCPUs (AMD EPYC).", "Our DFT code, r²SCAN DFPT Γ-point phonons, permittivity and Born charges with their ground state (16 atoms, 75 k-points, further k-points of its own for the field's response): 2.8 min on 16 vCPUs (AMD EPYC).", "pydefect, finite-size charge corrections, 24 runs: 2 to 4 s each on 4 vCPUs, summing to 63 s.", "Its runs, timed or not, include those on the perfect crystal, and any on an element, but not those behind its hull of competing phases."]}}